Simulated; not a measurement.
{"formula": "TlZrF5", "space_group": "P2_1/c", "property": "Bader charges", "method": {"name": "r²SCAN, with Bader's analysis of the density", "program": "our DFT code", "known_error": "In our tests on over 100 crystals, our DFT code's and VASP's mean charges of an element differed by 0.01 e in the median, and by about 0.3 e at most, in perchlorates, where our DFT code's match a calculation with all the electrons."}, "notes": ["A Bader charge is not an oxidation state: in a salt it's usually smaller, and in an alloy it also counts how the atoms share the space.", "Our own script averages the atoms' charges, and gives any maximum of the density on a bond between two like atoms of a non-metal or metalloid to those atoms.", "The values leave out spin–orbit coupling.", "The remaining notes are on the crystal's structure and ground state.", "The gap of a halide in r²SCAN is typically 25 to 35% too narrow, by our tests.", "With spin–orbit coupling a gap in r²SCAN is usually too narrow, so it needn't be nearer the real one than the gap without."], "structure": {"cell": {"a": 7.311, "b": 7.959, "c": 7.954, "beta": 114.89}, "sites": [["Tl", "4e", 0.0652, 0.0404, 0.3016], ["Zr", "4e", 0.4882, 0.6623, 0.66], ["F", "4e", 0.1955, 0.7073, 0.5974], ["F", "4e", 0.2195, 0.2081, 0.6687], ["F", "4e", 0.3219, 0.0079, 0.9353], ["F", "4e", 0.4811, 0.7106, 0.9314], ["F", "4e", 0.4943, 0.5647, 0.2083]], "relaxed_in": "r²SCAN", "starting_structure": "a measured one from the Crystallography Open Database"}, "values": {"mean_charges_e": {"Tl": 0.91, "Zr": 2.9, "F": -0.76}, "mean_basin_volumes_Å3": {"Tl": 29.2, "Zr": 9.2, "F": 13.3}}, "ground_state": {"method": "r²SCAN", "program": "our DFT code", "energy_above_hull_meV_per_atom": 0, "magnetic_order": "none"}, "run_times": {"this_property": ["Our DFT code, r²SCAN single point with Bader charges (28 atoms, 96 k-points): 18 s on 16 vCPUs (AMD EPYC)."]}}